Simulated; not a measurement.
{"formula": "PuNH", "space_group": "F-43m", "property": "refractive index and optical absorption", "method": {"name": "r²SCAN by independent particles, moved to HSE06's gap, without excitons, local fields, phonons or spin–orbit coupling", "program": "dft", "known_error": "We have no test on magnets, and in our tests on 54 other crystals with direct gaps over 1.2 eV, it missed the refractive index measured below the gap by 3% on average."}, "notes": ["Spin–orbit coupling, which is left out, splits a partly filled f shell, and may change the gap and this spectrum markedly.", "The onsets share the error of HSE06's gap. We have no test on such magnets, and in our tests on four magnetic dioxides of actinides HSE06 missed the measured gap by 0.3 eV on average.", "The remaining notes are on the crystal's structure and ground state.", "A partly filled 5f shell has several states in r²SCAN, and a calculation can end in one that is up to 0.1 eV per atom above the lowest, with another gap and another ranking of the magnetic orders. In our tests, r²SCAN's volumes for metals with moments on plutonium ran from 6% too small to 10% too large.", "The ground state's moments on plutonium are the spins alone, without the orbital moments that spin–orbit coupling brings. The real moments on plutonium, and their order, may be quite different, and in many such metals they vanish.", "r²SCAN puts the filled 5f levels of plutonium too high and the empty ones too low, so the real gap may be much wider than r²SCAN's. Spin–orbit coupling, which is left out, splits the 5f bands of plutonium, and may change the band gap markedly.", "r²SCAN can choose the wrong magnetic order, or give one to a crystal that really has none."], "caution": "Some of these results are doubtful; see the notes after them.", "structure": {"cell": {"a": 5.327}, "sites": [["Pu", "4a", 0, 0, 0], ["N", "4c", 0.25, 0.25, 0.25], ["H", "4d", 0.75, 0.75, 0.75]], "relaxed_in": "r²SCAN", "starting_structure": "a calculated one from the Alexandria database"}, "values": {"refractive_index_at_long_wavelengths": 3.89, "electronic_permittivity": 15.1, "refractive_index_at_589_nm": 2.59, "abbe_number": null, "onset_of_direct_absorption_at_1_per_μm_eV": 0.69, "onset_above_band_gap_eV": 0.16, "onset_of_direct_absorption_at_10_per_μm_eV": 0.91, "direct_absorption_at_589_nm_per_μm": 30, "efficiency_of_an_ideal_solar_cell_0.5_μm_thick_by_direct_absorption_percent": 14.6}, "ground_state": {"method": "r²SCAN", "program": "dft", "energy_above_hull_meV_per_atom": 0, "magnetic_order": "ferromagnetic", "kind_of_order_is_decided_in_this_method": false}, "notes_on_the_results": {"notes": ["Every transition is moved up by 0.30 eV, which makes the least direct gap 0.53 eV, as in HSE06. That is also its band gap. The calculated cell, of 12 atoms, is nearly 4 copies of a smaller one, whose bands it folds together, so the least direct gap here may be an indirect gap of that smaller cell.", "The transition across r²SCAN's least direct gap is forbidden or nearly so: its Kane energy 2|p|²/m is under 0.01 eV. The first transition at that point whose mean Kane energy is 1 eV or more lies 3.03 eV higher.", "Some polarisation reaches 1 per μm at 0.67 eV, and at 0.80 eV all of them do, a spread of 0.13 eV.", "Up to 8 eV, the mean ε₂, smoothed by 0.1 eV, has peaks of 16 at 1.1 eV, 8.4 at 3.7 eV, 9.6 at 4.7 eV and 6.4 at 7.0 eV.", "Light of 589 nm lies above the direct gap, so the index there is the real part of a complex one, which we haven't tested and which can change fast with the wavelength. The mean index doesn't rise from 656 nm to 486, where it is 2.59 and 2.47, so it has no Abbe number.", "Sunlight (AM1.5G) offers 65.9 mA/cm² above the band gap of 0.53 eV, of which a film 500 nm thick on a mirror, with no reflection at its front, absorbs 60.2. With only the radiative loss of a perfect absorber with that gap, a film's efficiency would be 14.6%. That is as uncertain as the absorption near the edge.", "The shift exceeds the gap that it corrects, so the strength of the absorption near the edge is uncertain. Where that absorption is strong, the index is uncertain too, even at long wavelengths. In a magnet one shift for all transitions is crude, and those within an ion's own shell, which colour many such crystals, are missing. Its magnetic order, with its orbitals, has less symmetry than the given structure, and so adds to any difference between polarisations. Domains, or warmth, would average that part out. With Pu, spin–orbit coupling could lower the edge by anything from almost nothing to about 1.2 eV, and no value from this spectrum is corrected for that. If p, d or f levels of Pu form a band edge, spin–orbit coupling mixes them, which can brighten a weak or forbidden transition, though not one that parity forbids, and can shrink the spread between polarisations. r²SCAN misplaces the f levels of Pu, so the transitions from or to them are unreliable.", "The order of its spins splits polarisations that the given structure makes alike, so the spread of the onsets is unsure, and the birefringence may owe something to that order.", "The remaining notes are on the crystal's structure and ground state.", "The magnetic order is undecided, since an order that lay near or below parallel spins in rougher runs has no final run on this structure.", "The gap depends on the magnetic order: on the k-points of the final runs in r²SCAN, an order with opposed spins at +19.7 meV per Pu has a gap of about 0.7 eV, where the given order has none.", "A distortion to a lower symmetry shifts atoms by up to 0.01 Å, which is averaged out in the structure that is given."]}, "run_times": {"this_property": ["HSE06 single point with band energies, 3 runs (12 atoms, 50 k-points, spin-polarised): from 93 s to 3.9 min (both of those: bands at 5 k-points) on 16 vCPUs, summing to 9.1 min.", "PBEsol+U single point, 2 runs (12 atoms, 16 k-points, spin-polarised): 8 to 12 s each on 4 vCPUs (AMD EPYC).", "PBEsol+U search for the lowest filling of the orbitals (12 atoms, 16 k-points, spin-polarised, light settings): 44 s on 4 vCPUs (AMD EPYC).", "r²SCAN single point with independent-particle optics, 2 runs (12 atoms, 588 k-points, spin-polarised): 1.9 min (1 k-point for the optics, 63 empty bands) and 4.5 min (83 empty bands, k·p interpolation between the k-points) on 16 vCPUs.", "Together these used 4.2 vCPU-hours."]}}